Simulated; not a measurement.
{"formula": "RbTlF4", "space_group": "Pbcm", "property": "orbital make-up of the electronic states", "method": {"name": "r²SCAN, with Löwdin's projections of the states", "program": "our DFT code", "known_error": "In our tests on 61 crystals, our DFT code and VASP agreed within 0.05 eV on a centre and 1 point on a share nine times in ten, but another choice of orbitals often changes a share by 10 to 60% of itself, and typically moves a centre by 0.1 eV, or by 0.3 for an early metal's d and 0.7 for a metal's p."}, "notes": ["Our DFT code projects the states on free atoms' orbitals, made orthogonal by Löwdin's method, and our own script averages over energy, so counts and shares are approximate.", "A shell's centre is the mean energy of the middle 80% of its filled states, over all its element's atoms, and its marks are the means around their 10% and 90% points. Its count includes its share of the bonds, so a formally empty shell has one too.", "What a shell has below the lowest energy that is counted, as in the 2s bands of N, O and F, is left out, so its count can be short.", "Energies are from the valence-band top, and states are counted down to −12 eV, or −17 for Rb 4p and Tl 6s. A shell may have gaps between its marks, so its centre is a mean and needn't be a level. Weight in a distant band can pull a mark far out, and the centre too.", "The shares of the highest filled and the lowest empty state are means over any states that are degenerate with them. Those within 0.3 eV can differ, since a flatter band nearby can outweigh that state.", "The rest of the states lies in shells that aren't named, such as most elements' outer s, or in no orbital, as between the atoms. Most metals' empty p shells aren't projected on, so their neighbours' counts and shares take in part of that weight.", "These states are calculated without spin–orbit coupling, which would split Rb 4p and Tl 6p.", "The remaining notes are on the crystal's structure and ground state.", "The crystal's relaxation began in space group Pca2_1 with 24 atoms in the primitive cell, and ended within 0.03 Å of the higher symmetry of space group Pbcm.", "The gap of a halide in r²SCAN is typically 25 to 35% too narrow, by our tests."], "caution": "The crystal's structure or ground state is in some doubt; see the notes after the results.", "structure": {"cell": {"a": 6.226, "b": 8.295, "c": 8.429}, "sites": [["Rb", "4d", 0.4841, 0.1892, 0.25], ["Tl", "4a", 0, 0, 0], ["F", "4c", 0.1417, 0.25, 0], ["F", "4d", 0.1132, 0.5258, 0.25], ["F", "8e", 0.3017, 0.5772, 0.5671]], "relaxed_in": "r²SCAN", "starting_structure": "a calculated one from the Materials Project"}, "values": {"filled_shells": {"Rb 4p": {"electrons_per_atom": 6.0, "centre_eV": -6.77, "lower_mark_eV": -6.9, "upper_mark_eV": -6.6}, "Tl 6s": {"electrons_per_atom": 0.7, "centre_eV": -4.5, "lower_mark_eV": -5.1, "upper_mark_eV": -3.1}, "Tl 6p": {"electrons_per_atom": 0.5, "centre_eV": -2.36, "lower_mark_eV": -4.2, "upper_mark_eV": -1.5}, "F 2p": {"electrons_per_atom": 5.6, "centre_eV": -1.41, "lower_mark_eV": -3.5, "upper_mark_eV": -0.5}}, "shares_within_0.3_eV_of_the_valence_band_top_percent": {"F 2p": 87, "the rest": 12}, "shares_within_0.3_eV_of_the_conduction_band_bottom_percent": {"Tl 6s": 42, "F 2p": 28, "Tl 6p": 1, "the rest": 29}, "shares_of_the_highest_filled_state_percent": {"F 2p": 87, "the rest": 13}, "shares_of_the_lowest_empty_state_percent": {"Tl 6s": 40, "F 2p": 26, "the rest": 34}}, "ground_state": {"method": "r²SCAN", "program": "our DFT code", "energy_above_hull_meV_per_atom": 0, "magnetic_order": "none"}, "notes_on_the_results": {"notes": ["The highest energy at which Rb 4p holds most of the states is −6.59 eV, and the next band begins 1.30 eV above that.", "The remaining notes are on the crystal's structure and ground state.", "Learned potentials relaxed some other structures of this formula and put them higher, and DFT didn't calculate them, so one may still be lower."]}, "run_times": {"this_property": ["Our DFT code, r²SCAN single point with density of states (24 atoms, 36 k-points, 441-point k-mesh for the density of states): 77 s on 16 vCPUs (AMD EPYC)."]}}